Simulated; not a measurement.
{"formula": "Ba4La3F17", "space_group": "P1", "property": "point defect", "of": {"defect": "Mg on La's site", "site": ["La", "1a", 0.3387, 0.2129, 0.9074]}, "method": {"name": "HSE06 supercell at one k-point, with the atoms held where r²SCAN left them after a search in PBEsol, and corrected for its size", "program": "VASP 6.6.1, with our DFT code for the band gap and the permittivities, and pydefect 0.10.1 for the correction"}, "notes": ["This Mg has no valence electron left to give once the defect's charge is −1, so at +1 the further holes are on the host's atoms. Only the nearest neighbours are listed, so longer bonds may be left out.", "The remaining notes are on the crystal's structure and ground state.", "The gap of a halide in r²SCAN is typically 25 to 35% too narrow, by our tests."], "caution": "Some of these results are doubtful; see the notes after them.", "values": {"host_band_gap_eV": 8.28, "stable_charges": [1, 0, -1], "transition_levels": [{"charges": "+1/0", "above_valence_band_eV": 0.13, "below_conduction_band_eV": 8.15}, {"charges": "0/-1", "above_valence_band_eV": 0.93, "below_conduction_band_eV": 7.34}]}, "structure": {"cell": {"a": 9.575, "b": 9.58, "c": 9.618, "alpha": 73.19, "beta": 72.69, "gamma": 72.92}, "sites": [["Ba", "1a", 0, 0, 0], ["Ba", "1a", 0.0385, 0.6337, 0.7905], ["Ba", "1a", 0.4296, 0.8388, 0.6953], ["Ba", "1a", 0.4717, 0.473, 0.4725], ["Ba", "1a", 0.6248, 0.7884, 0.0478], ["Ba", "1a", 0.6755, 0.4254, 0.8497], ["Ba", "1a", 0.7802, 0.0441, 0.6344], ["Ba", "1a", 0.8422, 0.6804, 0.425], ["La", "1a", 0.1157, 0.2763, 0.5822], ["La", "1a", 0.1969, 0.8938, 0.3498], ["La", "1a", 0.2624, 0.5638, 0.1227], ["La", "1a", 0.3387, 0.2129, 0.9074], ["La", "1a", 0.5791, 0.1249, 0.2713], ["La", "1a", 0.9097, 0.3534, 0.1942], ["F", "1a", 0.0092, 0.5758, 0.116], ["F", "1a", 0.0648, 0.2899, 0.9604], ["F", "1a", 0.0849, 0.7787, 0.2252], ["F", "1a", 0.1178, 0.0472, 0.5296], ["F", "1a", 0.1815, 0.4914, 0.3946], ["F", "1a", 0.1888, 0.762, 0.9057], ["F", "1a", 0.2053, 0.3045, 0.1642], ["F", "1a", 0.2261, 0.0891, 0.7778], ["F", "1a", 0.2441, 0.3903, 0.6911], ["F", "1a", 0.2735, 0.992, 0.0828], ["F", "1a", 0.2805, 0.7198, 0.5664], ["F", "1a", 0.3502, 0.4618, 0.9009], ["F", "1a", 0.3792, 0.6889, 0.2481], ["F", "1a", 0.3842, 0.199, 0.4781], ["F", "1a", 0.4348, 0.9413, 0.3254], ["F", "1a", 0.4749, 0.6575, 0.9536], ["F", "1a", 0.4844, 0.3915, 0.19], ["F", "1a", 0.518, -0.0018, 0.8255], ["F", "1a", 0.541, 0.149, 0.03], ["F", "1a", 0.5613, 0.2816, 0.7122], ["F", "1a", 0.5984, 0.5975, 0.5995], ["F", "1a", 0.6526, 0.9442, 0.4826], ["F", "1a", 0.6977, 0.2483, 0.3842], ["F", "1a", 0.7101, 0.566, 0.2821], ["F", "1a", 0.7242, 0.748, 0.7438], ["F", "1a", 0.7579, 0.9072, 0.1907], ["F", "1a", 0.7814, 0.2275, 0.0888], ["F", "1a", 0.8076, 0.5287, 0.9924], ["F", "1a", 0.8703, 0.8792, 0.8751], ["F", "1a", 0.8996, 0.1917, 0.7596], ["F", "1a", 0.9351, 0.4864, 0.6631], ["F", "1a", 0.9318, 0.3595, 0.4335], ["F", "1a", 0.9867, 0.0822, 0.2741], ["F", "1a", 0.9857, 0.8138, 0.5294]], "relaxed_in": "r²SCAN", "starting_structure": "a guess, made by putting other elements into another crystal's structure, and relaxing or resizing it with learned potentials"}, "ground_state": {"method": "r²SCAN", "program": "our DFT code", "energy_above_hull_meV_per_atom": 0, "magnetic_order": "none"}, "notes_on_the_results": {"notes": ["Charges from +1 to −1 were calculated, in a supercell of 48 atoms whose images lie 9.6 Å apart. There, at one mean-value k-point, away from Γ, VASP relaxed twelve defect structures with PBEsol, and then, with r²SCAN, the best at each charge that the defect held. A relaxation stops, often at its first step in the second functional, once it is predicted to gain under 4 meV more in the first or 8 meV in the second, and that gain is counted. One that runs out of steps may have up to 50 meV left. The size correction (after Kumagai and Oba) uses a static permittivity of 13.8 to 17.8 by axis. Of three sites it is on the one that is lowest at a charge of −1, by 0.10 and 0.16 eV in PBEsol. Its other charges were started only there, and on another site its levels may differ. Of the six sites that La has, only three were calculated.", "VASP then ran HSE06 on three of the defect's structures and on the perfect cell, with the atoms held. Those are the states that were stable in r²SCAN or might become so, and the hybrid hasn't tested any other charge. The valence-band top is the perfect cell's highest level, moved by r²SCAN's step from its k-point to the true top, and the gap of 8.3 eV is HSE06's by our DFT code.", "As the Fermi level rises through the gap, the defect's charge goes from +1 to 0, then −1. (+1/0) lies 0.13 eV above the valence-band top and 8.15 eV below the conduction-band bottom. (0/−1) lies 0.93 eV above the valence-band top and 7.34 eV below the conduction-band bottom.", "Counting from the valence-band top, the study from r²SCAN's energies, in the same gap, has (+1/0) at 0.36 eV; (0/−1) at 1.00 eV.", "At a charge of −1, it has 6 F at 2.02 to 2.24 Å, where La had 9 F at 2.40 to 2.69 Å (of which 3 F are now 3.01 to 3.88 Å away), and lies 0.4 Å off the site, and one F atom has moved 1.0 Å away from the defect's site. At a charge of 0, with one unpaired electron and 96% of the atoms' spin on two F, it has 6 F at 1.95 to 2.12 Å, where La had 9 F at 2.40 to 2.69 Å (of which 3 F are now 3.13 to 3.73 Å away), and lies 0.5 Å off the site, and 2 F atoms have moved 0.9 to 1.0 Å off their sites. At a charge of +1, it has 6 F at 1.94 to 2.50 Å, where La had 9 F at 2.40 to 2.69 Å (of which 3 F are now 2.76 to 3.73 Å away), and lies 0.5 Å off the site, and one F atom has moved 2.2 Å towards the defect's site, and two F have formed a bond of 1.66 Å.", "At a charge of +1, HSE06 leaves a force of 1.0 eV/Å, net of any in the perfect cell, on an atom, so that state might gain up to some tenths of an eV by relaxing.", "Much of the conduction-band bottom lies on La, whose 4f levels r²SCAN misplaces, so the defect's levels are less sure than usual.", "In the study in r²SCAN, the last hole at a charge of +1 is bound hardly more deeply, if at all, than one that traps itself in the perfect crystal, which gains 1.97 eV with its self-interaction avoided. So it may belong or pass to the host, and that charge may not be stable. HSE06 often makes so wide a gap too narrow, by a few tenths of an eV or, in the widest, by over 2 eV, so levels may lie further from one edge or both than is given, and one just inside the true gap may be missed."], "on_the_method": {"known_error": "Only two deep acceptors' levels were checked, which were 0.06 and 0.13 eV deeper than measured."}}, "run_times": {"this_property": ["Our DFT code, r²SCAN single point (48 atoms, 12 k-points): 8 s on 16 vCPUs (AMD EPYC).", "Our DFT code, HSE06 single point with band energies (48 atoms, 8 k-points, bands at 1 k-point): 7.0 min on 32 vCPUs (Intel Xeon).", "Our DFT code, r²SCAN single point with band energies (48 atoms, 3×3×3 k-mesh, bands at 4 k-points): 21 s on 16 vCPUs (Intel Xeon).", "Our DFT code, r²SCAN DFPT Γ-point phonons, permittivity and Born charges with their ground state (48 atoms, 12 k-points, further k-points of its own for the field's response): 6.0 min on 16 vCPUs (Intel Xeon).", "pydefect, finite-size charge corrections, 13 runs: 1 to 3 s each on 4 vCPUs (AMD EPYC), summing to 31 s.", "Its runs, timed or not, include those on the perfect crystal, and the semilocal search for the defect's structures."]}}